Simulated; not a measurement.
{"formula": "RuRh", "space_group": "P-3m1", "property": "Mössbauer parameters", "of": {"nucleus": "99Ru"}, "method": {"name": "r²SCAN", "program": "dft", "known_error": "In our tests its isomer shifts missed 11 measured ones by 0.06 mm/s on average, of a range of 1.9."}, "notes": ["The parameters are for atoms at rest. Velocities are for the γ ray of 89.4 keV. The coupling is eQVzz, for the excited level's tabulated quadrupole moment Q of +231 mb (Stone, IAEA, INDC(NDS)-0833, 2021).", "The isomer shift is against Ru metal, from the density at the nucleus by a straight line that is fitted to the measured shifts of 11 sites. Four of those are complex ions, which we calculated in salts of our own choice. We haven't compared this nucleus's calculated couplings with measured ones."], "caution": "The crystal's structure or ground state is in some doubt; see the notes after the results.", "values": {"sites": {"Ru": {"isomer_shift_mm_per_s": 0.03, "quadrupole_coupling_mm_per_s": 0.03, "Vzz_1e21_V_per_m2": 0.33, "asymmetry": 0, "Vzz_axis": "along c"}}}, "structure": {"cell": {"a": 2.706, "c": 8.592}, "sites": [["Ru", "2d", "1/3", "2/3", 0.1202], ["Rh", "2d", "1/3", "2/3", 0.6304]], "relaxed_in": "r²SCAN", "starting_structure": "a calculated one from the Alexandria database"}, "ground_state": {"method": "r²SCAN", "program": "dft", "energy_above_hull_meV_per_atom": 0, "magnetic_order": "none"}, "notes_on_the_results": {"notes": ["By Löwdin's projections, Ru's d orbitals hold 7.16 electrons, and dxy + dx²−y² − (dxz + dyz)/2 − dz² is +0.06, with z along the axis of Vzz. These counts move charge from anions to cations, so they compare only between sites with like neighbours, and to about 0.03 electron. A positive imbalance makes Vzz more positive, but uneven p orbitals, which aren't counted, often outweigh it.", "The remaining notes are on the crystal's structure and ground state.", "Learned potentials relaxed some other structures of this formula and put them higher, and DFT didn't calculate them, so one may still be lower."]}, "run_times": {"this_property": ["r²SCAN single point with electric field gradients (4 atoms, 21,853 k-points): 29 s on 16 vCPUs (Intel Xeon).", "r²SCAN single point with electric field gradients (4 atoms, 7,200 k-points): 52 s on 4 vCPUs (Intel Xeon).", "r²SCAN single point (4 atoms, 4,608 k-points): 18 s on 4 vCPUs (AMD EPYC).", "Together these used 12 vCPU-minutes."]}}